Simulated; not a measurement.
{"fragment": "SiH2I2", "formula": "SiH2I2", "covered_by": "Si*, 16 in the cell, or 13.7 a nm²", "face": "CoSi(100)", "about": "Part of a network of reactions for the thermal atomic layer deposition of CoSi on itself. The slab was cut from the crystal at rev-vdW-DF2's lattice (a = 4.419 Å), and is 7.5 Å thick, with its lowest 50% of atoms held and Co and Si outermost. In rev-vdW-DF2 it had the lowest surface energy, by only 1 to 3%, of 29 endings of 6 low-index faces that aren't polar, each in its smallest cell, at chemical potentials midway between those of the film's equilibria with its two neighbouring solids. In rev-vdW-DF2's tests of this slab with Cl, CO and an adatom, a finer k-mesh than the energies' moved an energy of adsorption by up to 0.008 eV (0.5%), a wider cell (where the site was the same) by 0.005 eV (0.3%), and more held layers by 0.01 eV (0.7%), where the percentages are of those energies' mean size. The clean slab has no moment in rev-vdW-DF2, but r²SCAN+rVV10 has a magnetic state that is 20 meV an atom lower, which isn't used.", "method": "Plane-wave PAW DFT in our DFT code. rev-vdW-DF2 made the structures and vibrations, from starts that learned potentials proposed, and r²SCAN+rVV10, optB88-vdW and RPBE are single points on those structures. optB88-vdW is close kin to rev-vdW-DF2, so their agreement shows little. RPBE has no dispersion, so it binds large fragments too weakly, to the slab and to each other. A star marks what is adsorbed. Energies are electronic, with no zero-point energy unless they say so. PET-MAD ran with D3 dispersion. The slab is Co48Si48, with its lowest 48 atoms held, in a cell of 1.17 nm² by 27.5 Å, with a dipole correction. Its k-mesh is 2×2 shifted for structures and 3×3 for energies, which are extrapolated from a Gaussian smearing of 0.2 eV. Each energy had a search for lower electronic states. rev-vdW-DF2's also tested for a magnet, and the other methods have spin only where it found one. In a bond or a structure the slab's atoms are marked (s) and the layer's (l), and z is from the slab's highest atom under the layer alone. Atoms count as bonded within 1.22 times the sum of their covalent radii plus 0.1 Å, and hollows of different stacking aren't told apart. Wavenumbers are with the slab held still, so by the reduced mass the stretch of a bond to one of its atoms is too low, by up to about half where that atom is much the lighter. The layer is held still too, so the stretch of a heavy atom's bond to one of its light atoms can be several times too low. The layer serves as the surface. Its atoms stay near their places in the lowest arrangement found in which all touch the slab, and none of the slab's moves by over about 1.8 Å. Each energy is taken against that layer alone. Whatever the equation names is added to the whole layer. Whether such a layer would form, or last at a process's temperature, isn't tested here.", "the_layer_alone_in_rev-vdW-DF2": {"copies_by_their_bonds": {"Si to 1 Co and 1 Si": 6, "Si to 2 Co and 1 Si": 3, "Si to 1 Co": 2, "Si to 2 Co and 2 Si": 2, "Si to 1 Si": 2, "Si to 2 Co and 3 Si": 1}, "contacts_of_bonding_length_between_copies": {"Si–Si": 22}}, "known_errors": ["Against 9 binding energies of H, O and small molecules on Ru, Rh and Ir, derived from measurements, the mean absolute error was 0.33 eV (29% of the mean size) in rev-vdW-DF2, 0.49 (43%) in r²SCAN+rVV10, 0.33 (29%) in optB88-vdW and 0.29 (25%) in RPBE. In rev-vdW-DF2, all of them were too strong. RPBE's error is mostly that of NH₃ and two alkanes, which it binds too weakly or not at all. In rev-vdW-DF2, 7 differences between them of over 0.2 eV (0.61 on average) were 25% off, and 100% had the right sign. So rev-vdW-DF2 missed our pass mark (0.2 eV and 25%, with differences under 50% off and 85% right in sign). Trends between faces are barely tested. No measured case had a halogen, a precursor or a large ligand, or was on Mo or a compound.", "That check is of clean faces. Among spectators only two values were checked, water's binding among O on Ru and CO's barrier to burning among O on Rh (with 0.44 of a layer, against the measured 0.5), and the mean absolute error was 0.18 eV (20% of the mean size) in rev-vdW-DF2, 0.33 (37%) in r²SCAN+rVV10, 0.18 (21%) in optB88-vdW and 0.27 (30%) in RPBE. These are too few for a pass.", "A lower arrangement may exist. A fragment that is no step's reactant has seldom had such a start.", "Of 161 random states and tops on covered faces, a search twice as long from another seed found one lower by over 0.1 eV for 29 (18%), by 1.12 eV at most, and only a higher one for 25. It found one for 1 of the 2 that had none.", "In 14 random cases with no spin in the narrower cells, VASP's r²SCAN+rVV10 gave the saddles' heights over their two ends within 0.008 eV of this program's on average (1.0% of their mean size), and 0.04 eV at worst."], "search": "The learned potential PET-MAD relaxed 112 starts, and then 64 changes to the lowest. The starts brought the free molecule down onto the layer, so a lower form may lie behind a barrier. Another learned potential relaxed the lowest again, with more starts. DFT relaxed 5 of the proposed structures.", "reaction": "SiH2I2(g) → SiH2I2*", "its_energy_eV": {"covered": {"rev-vdW-DF2": -0.62, "r²SCAN+rVV10": -0.61, "optB88-vdW": -0.71, "RPBE": 0.29, "range": "1.00 eV, 179% of their mean size (0.10 eV without RPBE)", "signs": "differ, but only by RPBE's"}, "clean": {"rev-vdW-DF2": -2.5, "r²SCAN+rVV10": -2.73, "optB88-vdW": -2.39, "RPBE": -1.22}}, "rise_from_the_clean_face_eV": {"rev-vdW-DF2": 1.88, "r²SCAN+rVV10": 2.12, "optB88-vdW": 1.68, "RPBE": 1.51, "range": "0.61 eV, 34% of their mean size (0.44 eV without RPBE)", "signs": "agree"}, "in_rev-vdW-DF2": {"bonded": "no bond to the slab", "bonded_on_the_clean_face": "I to 1 Co; Si to 1 Co and 1 Si; H to 1 Co; I to 1 Co and 1 Si", "bonds_to_the_slab_Å": "none, and the nearest contact is 2.72 Å", "own_bonds_Å": {"I1–Si2": 2.46, "Si2–H3": 1.49, "Si2–H4": 1.49, "Si2–I5": 2.47}, "bader_charge_e": -0.04, "bader_charges_e": {"I1": -0.51, "Si2": 2.23, "H3": -0.64, "H4": -0.62, "I5": -0.51}, "work_function_eV": {"the_layer_alone": 4.54, "with_it": 4.53}, "wavenumbers_cm-1": "11 15 22 30 37 70 83 301 370 450 622 728 848 2128 2178", "structure_Å": "I1 0.00 0.00 5.37; Si2 -2.05 -1.24 4.82; H3 -2.32 -1.04 3.37; H4 -3.15 -0.72 5.67; I5 -1.86 -3.66 5.21"}, "notes": ["SiH2I2* is bound differently on the clean face (I to 1 Co; Si to 1 Co and 1 Si; H to 1 Co; I to 1 Co and 1 Si), so the two faces' values are of unlike states."], "doubts": ["Some of these results are doubtful; see the notes after them."], "notes_on_the_results": {"doubts": ["In rev-vdW-DF2 1 of 4 starts of SiH2I2* on the clean face didn't stay as they were. The lowest of those became SiHI2* + H*, 0.06 eV below the given state, which may be short-lived.", "On PET-MAD 35 of 112 starts of SiH2I2* on the clean face broke up, so it may split as it lands. Its state is only the lowest that stayed whole."]}, "run_times": ["a search for a fragment's layers with the learned potential PET-MAD (120 atoms): 4,148 s on 16 vCPUs (AMD EPYC).", "anneals by molecular dynamics, and relaxations with a learned potential, and not DFT (112 atoms): 157 s on one shared H100.", "relaxations with a learned potential, and not DFT, 2 runs (112 to 117 atoms): 2 to 16 s each on one shared H100.", "rev-vdW-DF2 relaxation of a slab in our DFT code, 9 runs (112 to 117 atoms): 84 to 502 s each on 16 vCPUs (AMD EPYC, Intel Xeon).", "rev-vdW-DF2 single point on a slab in our DFT code, with a search for lower electronic states, 4 runs (112 to 117 atoms): 28 to 1,967 s each on 16 vCPUs (AMD EPYC, Intel Xeon).", "a search for a fragment's poses with the learned potential PET-MAD (117 atoms): 1,140 s on 16 vCPUs (Intel Xeon).", "r²SCAN+rVV10 single point on a slab in our DFT code, with a search for lower electronic states, 2 runs (112 to 117 atoms): 229 to 271 s each on 16 vCPUs (Intel Xeon).", "optB88-vdW single point on a slab in our DFT code, with a search for lower electronic states, 2 runs (112 to 117 atoms): 52 to 57 s each on 16 vCPUs (AMD EPYC).", "RPBE single point on a slab in our DFT code, with a search for lower electronic states, 2 runs (112 to 117 atoms): 66 to 97 s each on 16 vCPUs (AMD EPYC, Intel Xeon).", "rev-vdW-DF2 force constants of an adsorbate by finite differences in our DFT code (117 atoms): 612 s on 16 vCPUs (Intel Xeon)."]}